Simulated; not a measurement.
{"formula": "ZnAl2S4", "space_group": "Fd-3m", "property": "Seebeck coefficient against doping and temperature", "of": {"carriers": "holes"}, "method": {"name": "Boltzmann equation at a constant relaxation time, on HSE06's bands with spin–orbit coupling, as our own script fitted them to its levels and r²SCAN's", "program": "The DFT code and BoltzTraP2 26.3.1"}, "notes": ["BoltzTraP2 interpolated the bands from 137 k-points that symmetry leaves distinct, and misses further points near the edges by about 1 meV.", "Each mass is that of one parabolic band with as many holes and the same conductivity or Seebeck coefficient.", "While one sign of carrier conducts, the coefficient depends on how the relaxation time changes with energy, and not on its length. The second set of values has scattering in proportion to the density of states, which in doped crystals missed measurements by more, nearly always falling short, and sometimes had the wrong sign.", "Doping only moves the Fermi level in the static crystal's bands, which is crude at 10²¹ per cm³. Phonon drag and polarons are left out, and whether the crystal can be so doped or so heated isn't calculated.", "The remaining notes are on the crystal's structure and ground state.", "The gap in r²SCAN is typically 20 to 30% too narrow, by our tests."], "caution": "Some of these results are doubtful; see the notes after them.", "values": {"net_doping_per_cm3": [1e+18, 1e+19, 1e+20, 1e+21], "seebeck_coefficient_microvolt_per_K": {"300 K": [691, 492, 295, 107], "600 K": [752, 553, 355, 158], "900 K": [786, 588, 389, 192]}, "seebeck_coefficient_with_scattering_by_density_of_states_microvolt_per_K": {"300 K": [673, 475, 278, 92], "600 K": [732, 534, 335, 138], "900 K": [763, 564, 366, 167]}, "conductivity_over_relaxation_time_1e18_per_ohm_m_s": {"300 K": [0.036, 0.36, 3.6, 34], "600 K": [0.033, 0.33, 3.3, 31], "900 K": [0.029, 0.29, 2.9, 28]}, "fermi_level_below_the_valence_band_top_eV": {"300 K": [-0.15, -0.09, -0.03, 0.06], "600 K": [-0.35, -0.23, -0.1, 0.04], "900 K": [-0.56, -0.38, -0.2, 0.0]}, "conductivity_mass_in_electron_masses": {"300 K": [0.79, 0.79, 0.79, 0.82], "600 K": [0.86, 0.86, 0.86, 0.9], "900 K": [0.96, 0.96, 0.97, 1.0]}, "seebeck_mass_in_electron_masses": {"300 K": [4.6, 4.6, 4.5, 3.9], "600 K": [3.7, 3.7, 3.7, 3.3], "900 K": [3.2, 3.2, 3.2, 3.0]}, "highest_power_factor_over_relaxation_time_1e10_W_per_m_K2_s": {"300 K": 45, "600 K": 79, "900 K": 100}, "doping_at_that_power_factor_per_cm3": {"300 K": 5e+20, "600 K": 8e+20, "900 K": 1e+21}, "seebeck_coefficient_at_that_power_factor_microvolt_per_K": {"300 K": 166, "600 K": 178, "900 K": 192}, "gap_of_these_bands_eV": 3.42}, "structure": {"origin_choice": 2, "cell": {"a": 10.017}, "sites": [["Zn", "8a", 0.125, 0.125, 0.125], ["Al", "16d", 0.5, 0.5, 0.5], ["S", "32e", 0.2593, 0.2593, 0.2593]], "relaxed_in": "r²SCAN", "starting_structure": "a measured one from the Crystallography Open Database"}, "ground_state": {"method": "r²SCAN", "program": "dft", "energy_above_hull_meV_per_atom": 0, "magnetic_order": "none"}, "notes_on_the_results": {"notes": ["The bands are r²SCAN's, corrected by a fit to HSE06's own levels at 49 k-points. Near the edges the fit misses a point that is left out of it by about 1 meV, on average.", "The bands have a gap of 3.42 eV, against a gap of 2.90 eV in r²SCAN with spin–orbit coupling.", "Within 0.3 eV of their top, the valence bands have maxima at Γ (one valley, shared by 2 bands) and at Γ (one valley, 0.10 eV lower).", "The highest power factor is sought among the dopings of 10¹⁷ to 10²¹ per cm³ that give the coefficient the carriers' own sign, and leave the Fermi level within 0.5 eV of the gap. At 900 K it is still rising at one of those limits."], "on_the_method": {"known_error": "In our only tests with gaps over 1 eV in r²SCAN, on three oxides and TiCoSb, whose gaps reach 2.2 eV, it fell short of all 14 measured coefficients, typically by a third."}}, "run_times": {"this_property": ["r²SCAN+SOC single point with band energies, 3 runs (14 atoms, 4×4×4 k-mesh): from 15 s (bands at 16 k-points) to 24 s (bands at 65 k-points) on 16 vCPUs (AMD EPYC), summing to 62 s.", "r²SCAN+SOC single point with band energies (14 atoms, 4×4×4 k-mesh, bands at 3 k-points): 12 s on 4 vCPUs (AMD EPYC).", "Gaussian-process model of a hybrid's correction to the bands, 3 runs: 1 to 2 s each on 4 vCPUs (AMD EPYC), summing to 4 s.", "HSE06+SOC single point with band energies, 2 runs (14 atoms, 16 k-points, light settings): 1.8 min (bands at 20 k-points) and 2.7 min (bands at 26 k-points) on 16 vCPUs (AMD EPYC).", "BoltzTraP2, band interpolation and Boltzmann transport (14 atoms, 16 bands, 137 irreducible k-points): 6 s on 4 vCPUs (AMD EPYC).", "BoltzTraP2, band interpolation and search for valleys (14 atoms, 16 bands, 137 irreducible k-points): 3 s on 4 vCPUs (AMD EPYC).", "Together these used 90 vCPU-minutes."]}}